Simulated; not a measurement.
{"formula": "CaZnTeO5", "space_group": "C2/c", "property": "elastic stiffness", "method": {"name": "r²SCAN, from the stresses under small strains with the atoms relaxed, at 0 K", "program": "dft", "known_error": "In our tests of r²SCAN on semiconductors and insulators without moments, the bulk modulus was typically 6% from the measured one (167 crystals), and the shear modulus 4%, mostly too high (57)."}, "notes": ["The values leave out spin–orbit coupling.", "The remaining notes are on the crystal's structure and ground state.", "The gap in r²SCAN is typically 20 to 30% too narrow, by our tests."], "caution": "Some of these results are doubtful; see the notes after them.", "values": {"bulk_modulus_GPa": null, "shear_modulus_GPa": null, "young_modulus_GPa": null, "poisson_ratio": null, "elastically_stable": null, "elastic_constants_GPa": null, "density_g_per_cm3": 5.02}, "structure": {"cell": {"a": 6.67, "b": 9.223, "c": 7.409, "beta": 114.56}, "sites": [["Ca", "4e", 0, 0.3312, 0.25], ["Zn", "4e", 0, 0.6903, 0.25], ["Te", "4a", 0, 0, 0], ["O", "4e", 0, 0.0707, 0.25], ["O", "8f", 0.0972, 0.1944, 0.5866], ["O", "8f", 0.1986, 0.4544, 0.9193]], "relaxed_in": "r²SCAN", "starting_structure": "a calculated one from the Alexandria database"}, "ground_state": {"method": "r²SCAN", "program": "dft", "energy_above_hull_meV_per_atom": 22, "magnetic_order": "none"}, "notes_on_the_results": {"notes": ["A strain of about 1% moves atoms by up to 0.17 Å, too far for the stresses to be taken as linear in it, so there are no reliable elastic constants. The crystal is very soft along that motion, or unstable. Atoms of the site O3, counting that element's sites in the structure's order, move furthest, one of them roughly along [01−2], under the strain ε₅ = +1.5%, ε₆ = −1.5% (x along a and y in the plane of a and b).", "A linear fit to the stresses all the same gives, in GPa, C₁₁ = 119, C₁₂ = 70.0, C₁₃ = 65.7, C₂₂ = 210, C₂₃ = 86.0, C₃₃ = 217, C₄₄ = −6.8, C₅₅ = 70.5, C₆₆ = −33.4, C₁₅ = 57.0, C₂₅ = 12.9, C₃₅ = −4.1, C₄₆ = 71.6 (atoms relaxed under strains of about 1%, x along a and y in the plane of a and b). By those the crystal would be mechanically unstable, but such a fit can't show that it is. These numbers may be far off, and don't count as results."]}, "run_times": {"this_property": ["r²SCAN relaxation in a fixed cell for the elastic constants, 8 runs (16 atoms, 100 k-points): from 9 s (4 steps) to 31 s (7 steps) on 16 vCPUs (AMD EPYC), summing to 2.4 min."]}}